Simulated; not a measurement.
{"formula": "LaScAs", "space_group": "P4/nmm", "property": "Bader charges", "method": {"name": "r²SCAN+rVV10, with Bader's analysis of the density", "program": "our DFT code", "known_error": "In our tests on over 100 crystals, our DFT code's and VASP's mean charges of an element differed by 0.01 e in the median, and by about 0.3 e at most, in perchlorates, where our DFT code's match a calculation with all the electrons."}, "notes": ["A Bader charge is not an oxidation state: in a salt it's usually smaller, and in an alloy it also counts how the atoms share the space.", "Our own script averages the atoms' charges, and gives any maximum of the density on a bond between two like atoms of a non-metal or metalloid to those atoms.", "Electrons between the atoms, as in an electride, count as an atom's unless the density has a maximum there.", "The remaining notes are on the crystal's structure and ground state.", "r²SCAN+rVV10 can give a metal moments that are too large, or that the real one lacks, and can choose the wrong order."], "caution": "The crystal's structure or ground state is in some doubt; see the notes after the results.", "structure": {"origin_choice": 2, "cell": {"a": 4.216, "c": 8.372}, "sites": [["La", "2c", 0.25, 0.25, 0.354], ["Sc", "2a", 0.75, 0.25, 0], ["As", "2c", 0.25, 0.25, 0.7671]], "relaxed_in": "r²SCAN+rVV10", "starting_structure": "a calculated one from the Alexandria database"}, "values": {"mean_charges_e": {"La": 1.09, "Sc": 1.09, "As": -2.18}, "mean_basin_volumes_Å3": {"La": 27.0, "Sc": 14.4, "As": 32.9}}, "ground_state": {"method": "r²SCAN+rVV10", "program": "our DFT code", "energy_above_hull_meV_per_atom": 33, "magnetic_order": "ferromagnetic", "kind_of_order_is_decided_in_this_method": false}, "notes_on_the_results": {"notes": ["The remaining notes are on the crystal's structure and ground state.", "The magnetic order is undecided, since a rougher run with opposed spins, which are slight within the atomic spheres, ended near or below parallel spins and wasn't followed up."]}, "run_times": {"this_property": ["Our DFT code, r²SCAN+rVV10 single point with Bader charges (6 atoms, 576 k-points, spin-polarised): 83 s on 4 vCPUs (AMD EPYC)."]}}